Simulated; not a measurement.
{"film": "amorphous InGaZnO₄ (cooled at 3 K/ps)", "defect": "an oxygen vacancy", "method": "Plane-wave PAW DFT in VASP 6.6.1, with the potentials In_d, Ga_d_GW, Zn, O and H, at 450 eV, in a periodic amorphous cell of about 72 metal atoms, made self-consistent at the one k-point (¼, ¼, ¼). Each run begins with a rough one in PBEsol, which in a charged cell gives a BRMIX warning, as it starts from neutral atoms. Every run is a single point at a structure that r²SCAN relaxed in our DFT code, in a cell that a learned potential had quenched. A defect's structure is a minimum from a search about one site. It needn't be the lowest there, nor its charge the stable one. The cell has one defect for about 100 O, and a uniform background cancels any charge. Its O are matched to the perfect film's by the least movement, which also names any vacant site, and a distance from the defect is from the nearest of that site and its H. r²SCAN and LAK are meta-GGAs, and HSE06 is a screened hybrid. A shift is a core electron's binding energy, as XPS sees it, less its element's mean in the perfect cell. An initial-state shift has no hole, and is that of the depth of r²SCAN's 1s level, for the metals too. A shift with the hole comes from the cost in total energy of taking an electron from one atom's O 1s, In 3d, Ga 2p or Zn 2p shell and out of the cell, while the valence electrons relax, without spin, and the atoms and the other core electrons are held. That cost less the 1s level's depth is set against its mean over eight O, or two atoms of that metal, drawn at random from the perfect cell, and the difference is added to the initial-state shift. A defect's cell is aligned with the perfect one on the levels of the half of the atoms that lie furthest from the defect. The atoms described are any hydroxyl's O, the nearest metal to any H on metal and, where electrons are trapped, the nearby metal or pair of metals whose spheres gain most s electrons in r²SCAN. Beside an H, those must also match the metals that hold the electrons in our DFT code. If that leaves no O or no metal, the most changed one is added, which is that within 4 Å whose 1s level the defect moves most, up or down. In, Ga and Zn count as bonded to O within 2.65, 2.35 and 2.5 Å, and to H within 2.45, 2.2 and 2.25, and H to O within 1.3.", "film's_making": "The film is modelled by 8 cubic, periodic and stoichiometric cells of 168 atoms, with no surface and no hydrogen of their own. A learned potential cooled each from a melt, at 3 K/ps from 1,900 to 700 K, at no pressure. r²SCAN relaxed the cells to zero pressure, though a cube keeps a shear stress of about 1 GPa, and aged them: it put a vacancy (neutral, and +2) or a proton at each O, or a hydride beside each metal atom, relaxed, undid that and relaxed again, and kept any form that was over 0.04 eV lower with no O–O or metal–metal bond. A wider search can still find lower ones. A sputtered or ALD film isn't made so, and its structure may differ.", "known_errors": "An initial-state shift can have the wrong sign beside a defect: in our first 450 or so defects, r²SCAN's hole added 0.4 to 1.0 eV at a hydroxyl, and took 0.3 to 1.0 eV from a metal with trapped electrons, 0.2 ± 0.1 from a hydride's metal and 0.1 ± 0.2 from an O beside a vacancy. Beside a charged defect that was alone, with no free carriers, the shifts would be roughly 0.2 eV higher for each positive charge and lower for each negative one, which can be 100% of them, and that isn't added. The few drawn atoms leave the zero of the shifts with a hole unsure by about 0.04 eV, or 8% of a shift of 0.5 eV. In five defects' cells, a cutoff of 600 eV or four k-points moved r²SCAN's shifts by at most 0.01 eV, or 2% of their mean size. Between gases, such shifts were within about 5% of those of PySCF with all electrons, though each metal had only two or three gases. No larger cell was tried, and no second code has repeated a film.", "lab_check": "Against hydroxyls' measured O 1s shifts in eight crystalline hydroxides and oxyhydroxides, r²SCAN's were 14% (0.16 eV) off on average, mostly too small, which passes our bar of 25%. LAK's and HSE06's were 12% off. In amorphous InGaZnO₄, ZnGa₂O₄ and ZnAl₂O₄, seven separations of O 1s from a metal's line, less the same in that metal's own oxide, were 92% (0.23 eV) off in r²SCAN, which misses that bar, though the sources themselves scatter by 0.1 to 0.3 eV. The shifts of metal–metal bonds in GaSe and InSe had the right sign and were 33% too small, but are too few for a test. No shift at a vacancy or a hydride was checked.", "series": "XPS shifts: oxygen vacancies in amorphous InGaZnO₄ (cooled at 3 K/ps)", "cell": {"name": "cell 6, site 148", "atoms_with_no_defect": "In24 Ga24 Zn24 O96", "side_Å": 12.9, "film's_density_g/cm³": 5.88}, "charge": "0", "metals_about_the_vacant_site_in_the_perfect_film": "InGaZn", "atoms_within_4_Å_of_the_defect_or_described_below,_by_their_numbers_in_this_cell,_xyz_in_Å": "the vacant site: 0.00 0.00 0.00; Ga 47: -0.80 -0.04 -1.37; Zn 56: -0.71 0.89 1.17; In 13: 1.13 -1.48 0.52; O 115: -0.68 -2.71 0.53; O 155: -1.09 1.60 -2.19; O 113: 0.22 -0.67 -2.85; O 147: -0.55 2.82 0.58; O 103: -2.46 -0.93 -1.63; O 127: -0.01 1.00 2.98; O 112: 1.91 -2.19 -1.36; O 140: 3.00 -0.33 1.17; O 153: 2.24 2.40 -0.28; O 108: 0.47 -1.85 2.74; O 117: -2.51 0.86 2.05; Ga 25: -0.79 3.12 -1.27; Ga 34: 3.48 1.06 -0.04; Ga 38: -1.22 -2.70 2.28", "atoms": [{"line": "O 1s of atom 113", "is": "the most changed O within 4 Å", "neighbours_(and_how_many_O_each_metal_has)": "Ga at 1.85 Å (4 O), Ga at 1.90 Å (3 O), In at 2.16 Å (5 O)", "from_the_defect_Å": 2.93, "in_the_perfect_film": "Ga at 1.84 Å (4 O), Ga at 1.86 Å (4 O), In at 2.16 Å (5 O)", "moved_from_there_Å": 0.13, "initial-state_shift_in_r²SCAN_eV": 0.32, "of_which_the_change_from_the_perfect_film_eV": -0.18, "shift_with_the_hole_eV": {"r²SCAN": 0.29, "LAK": 0.29, "HSE06": 0.33}}, {"line": "Ga 2p of atom 47", "is": "a metal with a share of the trapped electrons", "neighbours": "O at 1.85, 1.90 and 1.90 Å; nearest metal Zn at 2.71 Å", "from_the_defect_Å": 1.59, "in_the_perfect_film": "O at 1.82, 1.82, 1.86 and 1.86 Å; nearest metal Ga at 3.19 Å", "moved_from_there_Å": 0.25, "s_electrons_gained_in_r²SCAN": 0.07, "initial-state_shift_in_r²SCAN_eV": 0.43, "of_which_the_change_from_the_perfect_film_eV": 0.34, "shift_with_the_hole_eV": {"r²SCAN": -0.13, "LAK": -0.14, "HSE06": -0.11}}], "other_atoms_within_4_Å": {"columns": "the atom (and its neighbours), its distance from the defect in Å, its initial-state shift in r²SCAN, and the change in that from the perfect film, in eV", "rows": ["Zn 56 (3 O, was 4 O) 1.64 0.83 1.08", "In 13 (5 O, was 6 O) 1.93 0.62 0.50", "O 115 (InGaZn) 2.85 -0.01 0.09", "O 155 (Ga2Zn) 2.92 -0.02 -0.13", "O 147 (InGaZn2) 2.93 0.47 0.01", "O 103 (InGa2) 3.09 0.28 -0.18", "O 127 (InGaZn) 3.15 -0.40 0.08", "O 112 (In3Zn) 3.21 -0.15 -0.16", "O 140 (In2Ga2) 3.24 0.49 0.06", "O 153 (InGaZn) 3.29 -0.29 0.10", "O 108 (In2Ga2) 3.34 0.73 0.01", "O 117 (InGaZn2) 3.35 -0.26 0.01", "Ga 25 (4 O) 3.47 -0.12 -0.09", "Ga 34 (4 O) 3.64 -0.12 -0.02", "Ga 38 (4 O) 3.74 0.17 -0.01"]}, "initial-state_shifts_in_r²SCAN_of_the_cell's_95_O": {"mean_change_from_the_perfect_film_of_the_11_within_4_Å_eV": -0.03, "greatest_eV": {"here": 1.25, "at_the_same_sites_in_the_perfect_film": 0.91}, "number_over_+0.8_eV": {"here": 2, "at_the_same_sites_in_the_perfect_film": 2}}, "mean_seconds_for_one_hole_on_16_vCPUs,_with_the_last_two_starting_from_r²SCAN's_orbitals": {"the start in PBEsol": 322, "r²SCAN": 534, "LAK": 508, "HSE06": 3230}, "run_times": ["r²SCAN ground state, with core levels and field gradients, in VASP, 2 runs (167 to 168 atoms): 468 to 799 s each on 16 vCPUs (AMD EPYC).", "single points with a core hole in r²SCAN, then LAK, then HSE06, in VASP, 2 runs (167 atoms): 3,822 to 5,368 s each on 16 vCPUs (AMD EPYC, Intel Xeon).", "LAK ground state, with core levels and field gradients, in VASP (167 atoms): 846 s on 16 vCPUs (Intel Xeon).", "HSE06 ground state, with core levels and field gradients, in VASP (167 atoms): 3,479 s on 16 vCPUs (AMD EPYC)."]}